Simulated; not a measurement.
{"formula": "Y6Ag2C", "space_group": "P2_1/c", "property": "plasma frequency and Fermi velocity", "method": {"name": "r²SCAN", "program": "The DFT code and BoltzTraP2 26.3.1", "known_error": "In our tests on 28 metals, its plasma frequencies missed the measured ones by 13% in the median and were mostly too high, most of all in the magnets Fe and FeSn, at 1.7 and 2.6 times the measured."}, "notes": ["BoltzTraP2 interpolated the bands from 342 irreducible k-points. The sums over the Fermi surface are at 300 K, without spin–orbit coupling. The plasma frequency is Drude's, unscreened. All electrons are taken to have one mean free path λ, which isn't calculated. Correlations that make electrons heavier are left out."], "structure": {"cell": {"a": 6.826, "b": 7.032, "c": 11.818, "beta": 124.86}, "sites": [["Y", "4e", 0.1441, 0.0144, 0.2424], ["Y", "4e", 0.2565, 0.7241, 0.0508], ["Y", "4e", 0.3286, 0.2108, 0.0506], ["Ag", "4e", 0.2699, 0.047, 0.7497], ["C", "2a", 0, 0, 0]], "relaxed_in": "r²SCAN", "starting_structure": "a calculated one from the Alexandria database"}, "values": {"plasma_frequency_eV": 1.71, "rms_fermi_velocity_1e5_m_per_s": 1.67, "resistivity_times_mean_free_path_1e-16_ohm_m2": 31.0, "lowest_plasma_frequency_eV": 1.56, "highest_plasma_frequency_eV": 1.79, "resistivity_times_mean_free_path_along_best_axis_1e-16_ohm_m2": 26.4, "resistivity_times_mean_free_path_along_worst_axis_1e-16_ohm_m2": 36.4}, "ground_state": {"method": "r²SCAN", "program": "dft", "energy_above_hull_meV_per_atom": 1, "magnetic_order": "none"}, "notes_on_the_results": {"notes": ["The plasma frequency is 1.79 eV along b, 1.77 at 14° from the normal to the ab plane and 1.56 at 14° from a, with a root mean square of 1.71. On their own k-mesh, these sums have 1.03 states per eV and atom at the Fermi level.", "The resistivity times λ is 26.4 × 10⁻¹⁶ Ω m² along b, 31.9 at 4° from the normal to the bc plane and 36.4 at 4° from c, with a harmonic mean of 31.0."]}, "run_times": {"this_property": ["r²SCAN single point with band energies, 5 runs (18 atoms, 96 k-points): from 36 s (bands at 53 k-points) to 61 s (bands at 320 k-points) on 16 vCPUs (Intel Xeon), summing to 4.3 min.", "BoltzTraP2, band interpolation and Boltzmann transport, 3 runs (18 atoms, 11 bands): from 2 s (140 irreducible k-points) to 3 s (342 irreducible k-points) on 4 vCPUs (AMD EPYC), summing to 8 s.", "Together these used 69 vCPU-minutes."]}}